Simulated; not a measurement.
{"material": "amorphous SiO₂/largely crystalline HfO₂ with an oxide layer of 50% Ce and 50% Li", "family": "dipole layers between amorphous silica and largely crystalline hafnia", "design": {"dopant": "Li", "codopant": "Ce", "share": 50}, "added_cations_1e14_per_cm2": {"Ce": 3.63, "Li": 3.63}, "method": "Learned potentials made this structure. NEP89 quenched the two films, and PET-MAD relaxed them, and then, with every mass set to 25 u, melted the middle of the stack at 5000 K, held it at 3200 K for 4.5 ps, cooled it to 1400 K in 9 ps and then to 100 K, and relaxed it. r²SCAN at 500 eV (PAW, Γ point, dipole correction) then relaxed it for up to 12 steps, towards 0.12 eV/Å. Atoms tagged 0 stayed where the potentials put them, and those tagged 2 moved as one body. The undoped stacks' and crystalline oxides' values were calculated beforehand in the DFT code, with the same PAW files. A threshold shift is the vacuum step of a blank, which is the same stack with a layer of HfO₂, less this stack's.", "check_against_measurements": "This method missed its check: for six elements, differences between mean shifts were 0.32 V off, where 0.25 was allowed and predicting no change gives 0.44. That supports a large change's direction, and not its size. The other quantities are unchecked. No measured shift was compared for Ce. No measured shift was compared for Li.", "limits": "There is no silicon channel, gate metal or fixed charge, and the layer was put at the interface by hand. The potentials have no explicit long-range electrostatics. PET-MAD's energies favour large dipoles more than r²SCAN's do, so it probably exaggerates differences between layers. The slab's free faces can set its gap. The melt's height is fixed by an assumed volume for each oxide, which the added thickness mostly repeats.", "note": "This is one small glass. Its step scatters from glass to glass by 0.6 to 1.2 V, depending on the layer, so only the mean of many is a prediction. A state's shares are as the DFT code divides it among the atoms, and another division would give other shares.", "zero_of_the_shifts": "The blank only adds HfO₂ to HfO₂, which should shift nothing, yet its vacuum step lies 0.26 ± 0.05 V from that of the stack with no layer, for an unknown cause. So the zero of these shifts is unsure by about that much, and those from the blank were mostly more negative than the measured ones.", "threshold_shift_of_all_cells_V": {"mean": -0.729, "standard_error": 0.064, "cells": 121, "mean_from_the_stack_with_no_layer": -0.467}, "r2SCAN": {"vacuum_step_hafnia_less_silica_eV": -1.583, "slab_gap_eV": 1.04, "highest_filled_state_shares": {"Si": 0.05, "O": 0.93, "Hf": 0.0, "Li": 0.02, "Ce": 0.0}, "lowest_empty_state_shares": {"Si": 0.0, "O": 0.04, "Hf": 0.0, "Li": 0.0, "Ce": 0.96}, "threshold_shift_V": 0.075, "largest_force_left_eV_per_angstrom": 0.106, "dopants": {"Ce": {"effective_coordination_number": 4.82, "oxygen_bond_angstrom": 2.209, "share_of_its_oxygens_on_Si": 0.5, "share_of_its_oxygens_on_Hf": 0.38}, "Li": {"effective_coordination_number": 3.5, "oxygen_bond_angstrom": 1.95, "share_of_its_oxygens_on_Si": 0.36, "share_of_its_oxygens_on_Hf": 0.57}}, "Si_O_Si_bridges": 43, "oxygens_on_one_Si": 10, "O_O_bonds": 0}, "structure_from_the_learned_potentials": {"cell_angstrom": [10.5, 10.5, 29.0], "elements": "Si O O O O O O Si O Si O O Si O Si Si O O O O O O O Si O Si Si Si O Si O O Si O Si O O O Si Si O O O O O O Si Si O O O O O O Si Si O O O O O Si Si O O O O Si O Si O Si O Hf Hf O Hf Hf Hf O O Hf Hf O O Hf Hf O Hf O O O O O O O Hf O Hf Hf O O O Hf O O O O O O Hf O O Hf O O O Hf O O O Hf O O O Hf O Hf O O O O O O O Hf Hf O Hf Hf O O O O Li Ce O O Ce O Li O O Li O O Li Ce O Ce O O", "tags": "000101010101000101100110101010011100000101101001111000110010110010111110122221212221221211212122211112212211221111111222222112211121212112212111111111111111111111", "positions_angstrom": [[4.192, 7.309, 6.507], [10.113, 2.678, 7.183], [5.676, 0.878, 5.385], [4.874, 2.466, 13.281], [7.445, 2.252, 6.891], [2.274, 7.988, 10.698], [2.158, 2.069, 6.662], [5.84, 9.586, 11.58], [2.629, 6.923, 6.28], [1.076, 2.076, 12.658], [1.363, 6.406, 8.608], [1.24, 6.891, 12.846], [7.486, 5.762, 8.842], [6.693, 7.176, 8.729], [5.198, 10.013, 6.204], [8.32, 0.286, 10.027], [8.448, 8.192, 6.641], [7.724, 5.223, 10.335], [8.12, 4.133, 12.869], [10.499, 6.681, 6.24], [5.989, 3.708, 5.517], [6.152, 3.401, 11.362], [0.846, 9.011, 8.814], [3.377, 1.341, 7.458], [10.042, 8.793, 12.801], [1.363, 6.176, 6.98], [9.635, 10.324, 12.687], [5.959, 2.256, 6.268], [4.687, 0.065, 12.135], [1.162, 3.162, 7.343], [6.44, 9.789, 7.226], [6.127, 5.79, 12.415], [0.992, 7.675, 9.603], [9.488, 0.209, 11.116], [8.837, 1.728, 7.488], [5.156, 6.067, 6.148], [8.263, 9.516, 9.044], [6.666, 4.734, 7.888], [5.213, 7.354, 9.345], [8.725, 5.311, 13.955], [4.788, 8.552, 5.601], [6.334, 8.712, 12.871], [4.709, 6.111, 10.242], [4.737, 2.256, 7.368], [6.942, 0.186, 10.941], [1.644, 3.34, 8.899], [6.424, 5.077, 6.294], [4.582, 3.202, 11.882], [3.874, 7.198, 12.618], [3.755, 2.681, 10.615], [0.491, 3.541, 12.887], [8.926, 6.031, 8.158], [8.643, 1.626, 9.096], [3.774, 10.405, 6.874], [4.602, 6.0, 11.868], [7.106, 4.685, 11.707], [4.245, 7.67, 8.105], [7.83, 5.786, 5.793], [5.316, 8.639, 10.352], [1.404, 4.589, 6.657], [9.025, 6.435, 12.815], [10.248, 7.296, 12.256], [8.938, 6.659, 6.648], [8.978, 0.225, 6.876], [0.252, 0.828, 13.251], [2.813, 1.052, 8.955], [10.302, 7.194, 10.643], [2.351, 2.294, 9.933], [1.377, 1.769, 11.081], [2.436, 7.916, 12.337], [7.538, 5.667, 14.985], [8.029, 9.513, 7.433], [0.819, 6.832, 19.698], [9.543, 1.55, 23.188], [4.295, 9.383, 22.087], [0.796, 7.944, 23.611], [6.044, 1.548, 23.189], [0.827, 8.201, 18.269], [9.543, 6.799, 23.187], [2.583, 4.026, 18.187], [2.545, 8.267, 21.795], [7.793, 9.386, 22.09], [2.544, 6.796, 23.184], [4.367, 4.4, 19.991], [0.79, 5.504, 23.554], [0.794, 4.133, 22.086], [9.731, 0.472, 19.457], [7.789, 5.506, 23.56], [2.578, 5.642, 19.356], [0.683, 4.356, 19.923], [7.795, 2.698, 23.614], [9.754, 9.682, 17.925], [6.044, 3.019, 21.799], [4.143, 9.185, 15.547], [7.795, 7.947, 23.615], [4.293, 7.944, 23.613], [7.792, 4.136, 22.088], [9.549, 4.578, 17.866], [5.867, 0.201, 19.399], [6.067, 5.699, 19.505], [7.783, 4.49, 19.985], [2.544, 3.016, 21.793], [4.292, 2.695, 23.613], [4.516, 3.094, 18.254], [7.789, 0.257, 23.563], [9.532, 0.297, 21.603], [3.546, 5.081, 15.018], [2.324, 6.925, 17.609], [0.796, 2.695, 23.612], [2.539, 0.292, 21.602], [2.581, 0.14, 19.506], [9.259, 2.079, 18.538], [0.994, 3.058, 16.229], [6.117, 8.729, 14.897], [4.52, 2.824, 16.333], [4.265, 9.535, 20.035], [10.035, 5.13, 14.857], [0.794, 9.383, 22.086], [9.542, 8.271, 21.799], [6.039, 0.296, 21.603], [0.79, 0.254, 23.556], [4.294, 4.134, 22.086], [2.54, 5.542, 21.601], [5.359, 7.084, 16.114], [4.4, 6.814, 19.054], [6.044, 6.796, 23.187], [6.038, 5.545, 21.601], [4.121, 8.088, 17.358], [2.501, 9.462, 17.872], [7.731, 8.68, 15.986], [4.294, 0.253, 23.558], [7.592, 6.998, 19.191], [6.045, 8.269, 21.799], [9.616, 7.185, 17.75], [9.531, 5.546, 21.602], [8.008, 8.579, 17.907], [9.457, 5.749, 19.428], [9.543, 3.02, 21.799], [2.544, 1.547, 23.186], [0.504, 3.184, 18.147], [4.293, 5.502, 23.557], [5.888, 9.245, 17.97], [7.822, 9.937, 19.74], [0.81, 9.507, 19.97], [7.772, 3.204, 18.411], [3.681, 0.332, 14.04], [2.394, 2.103, 13.622], [1.1, 1.47, 19.172], [5.521, 4.733, 15.521], [7.011, 2.877, 15.201], [6.096, 1.607, 16.353], [6.288, 1.816, 18.322], [3.835, 4.62, 12.195], [2.381, 9.73, 9.435], [5.896, 0.309, 14.801], [4.044, 1.452, 19.314], [9.165, 5.728, 16.437], [1.615, 4.245, 14.671], [2.434, 9.321, 13.094], [7.034, 1.802, 13.527], [8.328, 0.145, 13.549], [5.936, 4.584, 17.834]]}, "structure_after_r2SCAN": {"cell_angstrom": [10.5, 10.5, 29.0], "elements": "Si O O O O O O Si O Si O O Si O Si Si O O O O O O O Si O Si Si Si O Si O O Si O Si O O O Si Si O O O O O O Si Si O O O O O O Si Si O O O O O Si Si O O O O Si O Si O Si O Hf Hf O Hf Hf Hf O O Hf Hf O O Hf Hf O Hf O O O O O O O Hf O Hf Hf O O O Hf O O O O O O Hf O O Hf O O O Hf O O O Hf O O O Hf O Hf O O O O O O O Hf Hf O Hf Hf O O O O Li Ce O O Ce O Li O O Li O O Li Ce O Ce O O", "tags": "000101010101000101100110101010011100000101101001111000110010110010111110122221212221221211212122211112212211221111111222222112211121212112212111111111111111111111", "positions_angstrom": [[4.192, 7.309, 6.507], [10.113, 2.678, 7.183], [5.676, 0.878, 5.385], [4.84, 2.456, 13.214], [7.445, 2.252, 6.891], [2.258, 8.056, 10.607], [2.158, 2.069, 6.662], [5.797, 9.646, 11.504], [2.629, 6.923, 6.28], [1.004, 2.113, 12.601], [1.363, 6.406, 8.608], [1.211, 6.931, 12.728], [7.486, 5.762, 8.842], [6.693, 7.176, 8.729], [5.198, 10.013, 6.204], [8.302, 0.296, 10.014], [8.448, 8.192, 6.641], [7.718, 5.244, 10.338], [8.076, 4.182, 12.849], [10.499, 6.681, 6.24], [5.989, 3.708, 5.517], [6.109, 3.456, 11.327], [0.854, 9.033, 8.681], [3.377, 1.341, 7.458], [9.997, 8.817, 12.791], [1.363, 6.176, 6.98], [9.608, 10.355, 12.696], [5.959, 2.256, 6.268], [4.596, 0.088, 12.01], [1.162, 3.162, 7.343], [6.44, 9.789, 7.226], [6.075, 5.819, 12.419], [0.979, 7.726, 9.519], [9.443, 0.244, 11.132], [8.837, 1.728, 7.488], [5.156, 6.067, 6.148], [8.263, 9.516, 9.044], [6.666, 4.734, 7.888], [5.213, 7.354, 9.345], [8.722, 5.391, 13.87], [4.788, 8.552, 5.601], [6.302, 8.793, 12.797], [4.701, 6.106, 10.226], [4.737, 2.256, 7.368], [6.902, 0.244, 10.892], [1.644, 3.34, 8.899], [6.424, 5.077, 6.294], [4.547, 3.226, 11.845], [3.836, 7.253, 12.547], [3.72, 2.704, 10.59], [0.379, 3.56, 12.795], [8.926, 6.031, 8.158], [8.643, 1.626, 9.096], [3.774, 10.405, 6.874], [4.555, 6.025, 11.843], [7.065, 4.727, 11.692], [4.245, 7.67, 8.105], [7.83, 5.786, 5.793], [5.3, 8.662, 10.307], [1.404, 4.589, 6.657], [8.999, 6.462, 12.679], [10.218, 7.355, 12.164], [8.938, 6.659, 6.648], [8.978, 0.225, 6.876], [0.245, 0.848, 13.25], [2.813, 1.052, 8.955], [10.264, 7.318, 10.555], [2.325, 2.282, 9.922], [1.335, 1.748, 11.047], [2.401, 7.971, 12.239], [7.551, 5.81, 14.892], [8.029, 9.513, 7.433], [0.74, 7.003, 19.494], [9.454, 1.72, 22.967], [4.206, 9.553, 21.866], [0.707, 8.114, 23.39], [5.955, 1.718, 22.967], [0.741, 8.366, 18.06], [9.454, 6.969, 22.966], [2.486, 4.215, 17.956], [2.456, 8.436, 21.573], [7.704, 9.556, 21.869], [2.455, 6.966, 22.963], [4.277, 4.555, 19.772], [0.702, 5.673, 23.332], [0.705, 4.302, 21.864], [9.645, 0.64, 19.242], [7.7, 5.676, 23.339], [2.486, 5.809, 19.144], [0.61, 4.52, 19.714], [7.706, 2.868, 23.393], [9.672, 9.854, 17.718], [5.955, 3.188, 21.577], [4.062, 9.289, 15.38], [7.706, 8.117, 23.393], [4.204, 8.114, 23.392], [7.703, 4.306, 21.867], [9.502, 4.749, 17.65], [5.773, 0.371, 19.184], [5.99, 5.85, 19.295], [7.702, 4.644, 19.76], [2.455, 3.186, 21.572], [4.203, 2.865, 23.391], [4.407, 3.261, 18.05], [7.7, 0.426, 23.341], [9.443, 0.467, 21.382], [3.488, 5.298, 14.864], [2.249, 7.09, 17.418], [0.707, 2.864, 23.391], [2.45, 0.462, 21.381], [2.487, 0.3, 19.288], [9.159, 2.244, 18.338], [0.932, 3.06, 16.067], [6.086, 8.856, 14.801], [4.399, 2.999, 16.13], [4.172, 9.69, 19.802], [10.051, 5.238, 14.744], [0.705, 9.552, 21.865], [9.454, 8.44, 21.578], [5.95, 0.465, 21.381], [0.702, 0.423, 23.334], [4.205, 4.303, 21.864], [2.452, 5.712, 21.38], [5.305, 7.216, 15.986], [4.323, 6.971, 18.865], [5.955, 6.966, 22.966], [5.949, 5.715, 21.38], [4.029, 8.243, 17.2], [2.412, 9.637, 17.648], [7.717, 8.776, 15.828], [4.205, 0.423, 23.337], [7.504, 7.159, 19.009], [5.956, 8.439, 21.578], [9.531, 7.347, 17.578], [9.442, 5.716, 21.38], [7.936, 8.742, 17.746], [9.381, 5.905, 19.214], [9.454, 3.19, 21.578], [2.455, 1.717, 22.964], [0.412, 3.325, 17.952], [4.204, 5.672, 23.336], [5.82, 9.428, 17.742], [7.731, 10.106, 19.532], [0.726, 9.664, 19.752], [7.671, 3.36, 18.161], [3.613, 0.405, 13.912], [2.348, 2.218, 13.52], [1.004, 1.634, 18.988], [5.475, 4.904, 15.356], [6.955, 3.008, 15.113], [5.954, 1.767, 16.195], [6.19, 1.991, 18.124], [3.8, 4.642, 12.182], [2.389, 9.726, 9.338], [5.842, 0.411, 14.722], [3.942, 1.606, 19.073], [9.12, 5.937, 16.264], [1.614, 4.303, 14.561], [2.367, 9.37, 13.001], [7.047, 1.872, 13.494], [8.302, 0.184, 13.558], [5.847, 4.736, 17.625]]}, "run_times": ["melt and quench of 2 cells with the learned potential PET-MAD, 64 runs (162 atoms): 2,129 to 5,358 s each on 4 vCPUs (AMD EPYC, Intel Xeon).", "r²SCAN relaxation, 128 runs (162 atoms): 332 to 5,263 s each on 16 vCPUs (AMD EPYC, Intel Xeon).", "HSE06 single point, 4 runs (162 atoms): 456 to 1,578 s each on 16 vCPUs (AMD EPYC, Intel Xeon)."]}